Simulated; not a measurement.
{"formula": "CaBi6V4O20", "space_group": "P-1", "property": "Seebeck coefficient against doping and temperature", "of": {"carriers": "holes"}, "method": {"name": "Boltzmann equation at a constant relaxation time, on r²SCAN's bands with spin–orbit coupling", "program": "The DFT code and BoltzTraP2 26.3.1", "known_error": "In our only tests with gaps over 1 eV in r²SCAN, on three oxides and TiCoSb, whose gaps reach 2.2 eV, it fell short of all 14 measured coefficients, typically by a third. Our checks add no k-points between the lines that a note describes, so a value can occasionally be off by several times what they show, above all where many bands cross near an edge, as in a supercell."}, "notes": ["Each mass is that of one parabolic band with as many holes and the same conductivity or Seebeck coefficient.", "The values without an axis are for grains of all orientations side by side. In so low a symmetry the axes are the conductivity's principal ones, which are found anew at each doping and temperature.", "While one sign of carrier conducts, the coefficient depends on how the relaxation time changes with energy, and not on its length. The second set of values has scattering in proportion to the density of states, which in doped crystals missed measurements by more, nearly always falling short, and sometimes had the wrong sign.", "The highest power factor is sought among the dopings of 10¹⁷ to 10²¹ per cm³ that give the coefficient the carriers' own sign, and leave the Fermi level within 0.5 eV of the gap.", "Doping only moves the Fermi level in the static crystal's bands, which is crude at 10²¹ per cm³. Phonon drag and polarons are left out, and whether the crystal can be so doped or so heated isn't calculated.", "The remaining notes are on the crystal's structure and ground state.", "With spin–orbit coupling a gap in r²SCAN is usually too narrow, so it needn't be nearer the real one than the gap without."], "caution": "The crystal's structure or ground state is in some doubt; see the notes after the results.", "values": {"net_doping_per_cm3": [1e+18, 1e+19, 1e+20, 1e+21], "seebeck_coefficient_microvolt_per_K": {"300 K": [680, 482, 285, 89], "600 K": [724, 526, 327, 122], "900 K": [752, 554, 355, 155]}, "seebeck_coefficient_with_scattering_by_density_of_states_microvolt_per_K": {"300 K": [630, 432, 242, 78], "600 K": [709, 510, 313, 120], "900 K": [744, 545, 347, 150]}, "seebeck_coefficient_by_axis_microvolt_per_K": {"best conducting": {"300 K": [685, 487, 289, 88], "600 K": [723, 525, 326, 119], "900 K": [750, 552, 353, 153]}, "second": {"300 K": [672, 474, 278, 90], "600 K": [723, 524, 325, 122], "900 K": [746, 547, 348, 145]}, "third": {"300 K": [676, 477, 282, 94], "600 K": [734, 535, 337, 140], "900 K": [778, 579, 381, 188]}}, "conductivity_over_relaxation_time_1e18_per_ohm_m_s": {"300 K": [0.0083, 0.083, 0.82, 6.8], "600 K": [0.006, 0.06, 0.59, 4.9], "900 K": [0.0046, 0.046, 0.45, 3.9]}, "conductivity_over_relaxation_time_by_axis_1e18_per_ohm_m_s": {"best conducting": {"300 K": [0.015, 0.15, 1.5, 13], "600 K": [0.011, 0.11, 1.1, 9.0], "900 K": [0.0083, 0.083, 0.82, 7.0]}, "second": {"300 K": [0.0074, 0.074, 0.72, 5.6], "600 K": [0.0052, 0.051, 0.51, 4.2], "900 K": [0.0039, 0.039, 0.38, 3.2]}, "third": {"300 K": [0.0025, 0.025, 0.24, 2.0], "600 K": [0.0018, 0.018, 0.18, 1.5], "900 K": [0.0015, 0.015, 0.15, 1.4]}}, "fermi_level_below_the_valence_band_top_eV": {"300 K": [-0.14, -0.08, -0.02, 0.07], "600 K": [-0.34, -0.22, -0.1, 0.04], "900 K": [-0.55, -0.37, -0.19, 0.01]}, "conductivity_mass_in_electron_masses": {"300 K": [3.4, 3.4, 3.5, 4.1], "600 K": [4.7, 4.7, 4.8, 5.7], "900 K": [6.2, 6.2, 6.3, 7.3]}, "seebeck_mass_in_electron_masses": {"300 K": [4.3, 4.3, 4.2, 3.2], "600 K": [3.0, 3.0, 2.9, 2.3], "900 K": [2.5, 2.5, 2.4, 2.1]}, "highest_power_factor_over_relaxation_time_1e10_W_per_m_K2_s": {"300 K": 8.8, "600 K": 9.4, "900 K": 9.9}, "doping_at_that_power_factor_per_cm3": {"300 K": 3e+20, "600 K": 4e+20, "900 K": 6e+20}, "seebeck_coefficient_at_that_power_factor_microvolt_per_K": {"300 K": 182, "600 K": 195, "900 K": 195}, "gap_of_these_bands_eV": 2.94}, "structure": {"cell": {"a": 7.069, "b": 7.882, "c": 9.441, "alpha": 106.35, "beta": 94.35, "gamma": 112.91}, "sites": [["Ca", "1a", 0, 0, 0], ["Bi", "2i", 0.1975, 0.7113, 0.6714], ["Bi", "2i", 0.3491, 0.1334, 0.5214], ["Bi", "2i", 0.4205, 0.7896, 0.0699], ["V", "2i", 0.0553, 0.2704, 0.7635], ["V", "2i", 0.3363, 0.3845, 0.2543], ["O", "2i", 0.0611, 0.8052, 0.4214], ["O", "2i", 0.0961, 0.2243, 0.2652], ["O", "2i", 0.1181, 0.8355, 0.1341], ["O", "2i", 0.1653, 0.5232, 0.8351], ["O", "2i", 0.2462, 0.1882, 0.7595], ["O", "2i", 0.3366, 0.9094, 0.8939], ["O", "2i", 0.3449, 0.2925, 0.0697], ["O", "2i", 0.3565, 0.6188, 0.3082], ["O", "2i", 0.4488, 0.9651, 0.6286], ["O", "2i", 0.4675, 0.6226, 0.6332]], "relaxed_in": "r²SCAN", "starting_structure": "a calculated one from the Materials Cloud three-dimensional crystals database, as copied in the data set Massive Atomic Diversity"}, "ground_state": {"method": "r²SCAN", "program": "dft", "energy_above_hull_meV_per_atom": 0, "magnetic_order": "none"}, "notes_on_the_results": {"notes": ["The bands have a gap of 2.94 eV, against a gap of 3.10 eV without spin–orbit coupling.", "Within 0.3 eV of their top, the valence bands have maxima at the zone-boundary point k = (0, 0.5, 0) (one valley) and at a point near k = (0.08, 0.13, −0.48) (2 valleys, 0.20 eV lower). Here k is in the reciprocal axes of the conventional cell. Valleys with a barrier of under 15 meV between them count as one. Where two bands cross, the interpolation can make the crossing look like a valley.", "The sums count the calculated bands' states within 1.2 eV of the band edges, with BoltzTraP2's limit on the Fermi function's argument (fd._FD_XMAX) set to 60. For the second set, our script finds the mean squared velocity at each energy in bins of 0.005 meV, on up to eight randomly shifted k-meshes.", "BoltzTraP2 interpolated the bands from 1,211 k-points that symmetry leaves distinct, and misses further points near the edges by about 1 meV. The crystal's lattice planes lie up to 8.9 Å apart, so each k-point near a band edge was put on a line of 16 across the zone, at right angles to those planes. As a check, the sums were repeated with lines of half as many, and with a Fourier series that is smoother from one line to the next, each time with other random shifts. That changes the given tables of Seebeck coefficients and conductivities by 1% or less, with a coefficient's size taken as at least 86 μV/K and at most 500.", "The remaining notes are on the crystal's structure and ground state.", "The ground state's band edges weren't searched for again with spin–orbit coupling, so its gap with that may be too wide.", "Without spin–orbit coupling, a wide gap in r²SCAN of an oxide of Bi is typically within about 10% of the measured edge of absorption."]}, "run_times": {"this_property": ["r²SCAN+SOC single point with band energies, 3 runs (31 atoms, 24 k-points): from 1.8 min (bands at 51 k-points) to 2.8 min (bands at 88 k-points) on 16 vCPUs (Intel Xeon), summing to 7.0 min.", "r²SCAN+SOC single point with band energies, 8 runs (31 atoms, 24 k-points): from 2.3 min (bands at 129 k-points) to 5.5 min (bands at 128 k-points) on 16 vCPUs (Intel Xeon), summing to 27 min.", "BoltzTraP2, band interpolation and Boltzmann transport, 3 runs (31 atoms, 23 bands): from 25 s (607 irreducible k-points) to 43 s (1,211 irreducible k-points) on 4 vCPUs (AMD EPYC), summing to 1.8 min.", "BoltzTraP2, band interpolation and search for valleys (31 atoms, 23 bands, 188 irreducible k-points): 3 s on 4 vCPUs (AMD EPYC).", "Together these used 9.1 vCPU-hours."]}}